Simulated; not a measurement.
{"formula": "Ba2SmInTe5", "space_group": "Cmc2_1", "property": "relaxed structure and ground state", "method": {"name": "MS2", "program": "VASP 6.6.1", "in_general": "The crystal is relaxed with density functional theory in VASP, a plane-wave PAW code, using MS2, a meta-GGA functional, with spin. DFT starts from a learned potential's guess (PET-MAD or PET-OMat) where that lies near the starting structure, and from the starting structure too where the guess goes far. A few collinear magnetic orders are tried wherever a moment survives, and the relaxation keeps the starting symmetry unless such an order lowers it. All this is at 0 K, for perfectly ordered crystals, without zero-point energy, spin–orbit coupling, a Hubbard U or long-range dispersion forces. VASP gives the energies, forces and stresses, and our own optimiser moves the atoms and the cell, with the stress corrected for the finite cutoff. In our tests, runs on one structure settled in states up to 0.17 eV per atom apart, and volumes were up to 8% too small.", "caveats": ["Sm's empty 4f level may really lie below the conduction band, and narrow the gap.", "Holding 4f in the core can leave false steps in formation energy against La and Lu, which keep it in the valence. We haven't measured them in MS2. A frozen 4f shell overstates the lanthanides' contraction. In our r²SCAN tests against measured cells, insulators' volumes were typically 2% too large with Pr or Nd and 1 to 2% too small with Dy to Tm, against 0.5% too large with Y, La or Lu.", "Spin–orbit coupling, which is left out, may narrow this gap. In our tests on 257 tellurides, pooled over methods from PBE and r²SCAN to hybrids and G₀W₀, it took 0.2 eV off the gap in the median, and up to 0.6.", "Our PAW files hold the 4f electrons of Sm in the core, as those of a trivalent ion, so its 4f moments and levels are left out unless a method treats that shell by name."]}, "notes": ["Sm is calculated as trivalent, with its 4f electrons held in the core, so their moment and levels are left out.", "Holding 4f in the core can leave false steps in formation energy against La and Lu, which keep it in the valence. We haven't measured them in MS2. A frozen 4f shell overstates the lanthanides' contraction. In our r²SCAN tests against measured cells, insulators' volumes were typically 2% too large with Pr or Nd and 1 to 2% too small with Dy to Tm, against 0.5% too large with Y, La or Lu. Sm's empty 4f level may really lie below the conduction band, and narrow the gap."], "structure": {"cell": {"a": 4.573, "b": 20.418, "c": 14.125}, "sites": [["Ba", "4a", 0, 0.1184, 0], ["Ba", "4a", 0, 0.1288, 0.3671], ["Sm", "4a", 0, 0.2097, 0.6649], ["In", "4a", 0, 0.4419, 0.2439], ["Te", "4a", 0, 0.0493, 0.6263], ["Te", "4a", 0, 0.2915, 0.0186], ["Te", "4a", 0, 0.3111, 0.3205], ["Te", "4a", 0, 0.3572, 0.6813], ["Te", "4a", 0, 0.4971, 0.9169]], "relaxed_in": "MS2", "starting_structure": "a measured one from the Crystallography Open Database", "before_relaxation": {"space_group": "Cmc2_1", "cell": {"a": 4.535, "b": 20.151, "c": 14.086}, "sites": [["Ba", "4a", 0, 0.1184, 0], ["Ba", "4a", 0, 0.1293, 0.3657], ["Sm", "4a", 0, 0.2089, 0.6646], ["In", "4a", 0, 0.444, 0.2475], ["Te", "4a", 0, 0.0476, 0.631], ["Te", "4a", 0, 0.2924, 0.0178], ["Te", "4a", 0, 0.3107, 0.3205], ["Te", "4a", 0, 0.3584, 0.6809], ["Te", "4a", 0, 0.496, 0.9199]]}}, "values": {"volume_Å3_per_atom": 36.64, "density_g_per_cm3": 5.93, "formation_energy_eV_per_atom": -1.392, "band_gap_eV": 0.92, "least_direct_gap_eV": 0.92, "magnetic_order_without_4f_moments": "none"}, "measured": ["Measured at 153 K: a = 4.535 Å, b = 20.151 Å and c = 14.086 Å (Yin et al., Inorganic Chemistry, 2012; COD 4330902). The relaxed volume is 2.5% larger. In the measured cell, the relaxed fractional coordinates put every atom within 0.07 Å of its measured place."], "notes_on_the_results": {"notes": ["Relaxed Ba₂SmInTe₅: space group Cmc2_1, 18 atoms in the primitive cell, 36.64 Å³ per atom, 5.93 g/cm³", "Neighbours: Ba1 and Ba2 have 8 Te at 3.47 to 4.01 Å. Sm has 6 Te at 3.02 to 3.32 Å [SmTe₆ octahedron, angles 83 to 96°]. In has 4 Te (1 at 2.74, 2 at 2.83 and 1 at 2.88 Å) [InTe₄, with angles of 95, 106, 108 and 120°]. Te1 has 2 In at 2.83 Å (108° apart), 1 Sm at 3.32 Å and 2 Ba at 3.86 and 4.01 Å. Te2 has 2 Sm at 3.08 Å (96° apart) and 3 Ba (2 at 3.53 and 1 at 3.54 Å). Te3 has 1 In at 2.88 Å, 2 Sm at 3.20 Å and 3 Ba (2 at 3.71 and 1 at 3.78 Å). Te4 has 1 Sm at 3.02 Å and 4 Ba (2 at 3.47 and 2 at 3.49 Å). Te5 has 1 In at 2.74 Å and 4 Ba (2 at 3.51 and 2 at 3.57 Å).", "Formation energy: −1.392 eV per atom, from bcc Ba (space group Im-3m), rhombohedral Sm (space group R-3m), tetragonal In (space group I4/mmm) and trigonal Te (space group P3_121).", "Magnetism: no moments survive from a start with parallel spins. Sm's 4f moment is left out, since its 4f electrons are held in the core.", "Band gap (MS2): 0.92 eV, direct, at Γ. Spin–orbit coupling, which is left out, may narrow this gap. In our tests on 257 tellurides, pooled over methods from PBE and r²SCAN to hybrids and G₀W₀, it took 0.2 eV off the gap in the median, and up to 0.6."]}, "run_times": {"this_calculation": ["The learned potential PET-OMat, first guess at the structure, which DFT may not use (18 atoms): 9 s on 4 vCPUs (AMD EPYC).", "VASP, MS2 single point (18 atoms, 10 k-points, spin-polarised, light settings): 11 min on 4 vCPUs (Intel Xeon).", "VASP, MS2 single point (18 atoms, 80 k-points): 8.0 min on 16 vCPUs (AMD EPYC).", "The learned potential PET-OMat, finite-difference Hessian to precondition DFT's relaxation, 2 runs (18 atoms): 10 to 12 s each on 4 vCPUs (AMD EPYC).", "VASP, MS2 relaxation, 2 runs (18 atoms): 16 min (20 k-points, 5 steps) and 18 min (40 k-points, 3 steps) on 16 vCPUs.", "VASP, MS2 single point with band energies (18 atoms, 40 k-points, bands at 82 k-points): 18 min on 16 vCPUs (AMD EPYC).", "Together these used 17 vCPU-hours."]}}